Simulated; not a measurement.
{"formula": "Pd4SnTe5", "space_group": "C2/m", "property": "electric field gradients and quadrupole couplings", "method": {"name": "r²SCAN+rVV10", "program": "our DFT code", "known_error": "In our tests on 74 crystals, 83 quadrupole couplings of various elements lay typically 10% from the measured ones, and within 25% four times in five, though small ones can be far off."}, "notes": ["The gradients are for atoms at rest. Vzz is the tensor's principal value of largest size. A coupling is the size of eQVzz/h, for the isotope's tabulated quadrupole moment Q (Stone, IAEA, INDC(NDS)-0833, 2021). A site's number counts its element's sites in the structure's order.", "Spin–orbit coupling is left out, which can move the gradients at and beside Sn and Te. In our tests it moved some heavy elements' by next to nothing, and Bi's in Bi₂Se₃ by over half."], "caution": "Some of these results are doubtful; see the notes after them.", "values": {"sites": {"Pd1": {"Vzz_1e21_V_per_m2": 4.25, "asymmetry": 0.99, "isotope": "105Pd", "quadrupole_coupling_size_MHz": 67.8, "highest_NQR_line_MHz": 18.0}, "Pd2": {"Vzz_1e21_V_per_m2": -6.61, "asymmetry": 0.08, "Vzz_axis": "towards a neighbouring Te", "isotope": "105Pd", "quadrupole_coupling_size_MHz": 105, "highest_NQR_line_MHz": 31.6}, "Sn": {"Vzz_1e21_V_per_m2": -9.0, "asymmetry": 0.64}, "Te1": {"Vzz_1e21_V_per_m2": -47.0, "asymmetry": 0.05}, "Te2": {"Vzz_1e21_V_per_m2": 9.26, "asymmetry": 0.03}, "Te3": {"Vzz_1e21_V_per_m2": 10.5, "asymmetry": 0.69}}}, "structure": {"cell": {"a": 17.206, "b": 3.996, "c": 7.462, "beta": 103.93}, "sites": [["Pd", "4i", 0.1642, 0, 0.0961], ["Pd", "4i", 0.4957, 0, 0.753], ["Sn", "2a", 0, 0, 0], ["Te", "2c", 0, 0, 0.5], ["Te", "4i", 0.3364, 0, 0.6703], ["Te", "4i", 0.3433, 0, 0.1436]], "relaxed_in": "r²SCAN+rVV10", "starting_structure": "a calculated one from the Alexandria database"}, "ground_state": {"method": "r²SCAN+rVV10", "program": "our DFT code", "energy_above_hull_meV_per_atom": 100, "magnetic_order": "none"}, "notes_on_the_results": {"notes": ["By Löwdin's projections, Pd1's d orbitals hold 9.22 electrons, and dxy + dx²−y² − (dxz + dyz)/2 − dz² is −0.22, with z along the axis of Vzz; Pd2's d orbitals hold 9.26 electrons, and dxy + dx²−y² − (dxz + dyz)/2 − dz² is +0.08, with z along the axis of Vzz. These counts move charge from anions to cations, so they compare only between sites with like neighbours, and to about 0.03 electron. A positive imbalance makes Vzz more positive, but uneven p orbitals, which aren't counted, often outweigh it.", "The gradient at Pd1 and Pd2 is what is left of large parts that cancel. In our repeats of gradients over 0.3 × 10²¹ V/m² that passed our other checks, our DFT code's and VASP's sizes differed by over a quarter at 3 of 36 sites of Pd and 12 of 55 of Pt.", "At Sn, Te1, Te2 and Te3, a coarser mesh of k-points may change the gradient by up to a quarter, or by 0.04 × 10²¹ V/m² where it is small.", "Where the asymmetry is near 1, Vzz's sign and axis say little."]}, "run_times": {"this_property": ["Our DFT code, r²SCAN+rVV10 single point with electric field gradients, 2 runs (10 atoms): 22 s (756 k-points) and 51 s (1,617 k-points) on 16 vCPUs (Intel Xeon).", "Our DFT code, r²SCAN+rVV10 single point (10 atoms, 405 k-points): 30 s on 16 vCPUs (Intel Xeon).", "Together these used 27 vCPU-minutes."]}}